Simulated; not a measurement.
{"formula": "Ba4Se3S", "space_group": "Pmmm", "property": "electronic permittivity and Born charges", "method": {"name": "HSE06 perturbation theory, with the ions held, on the structure from r²SCAN+rVV10", "program": "dft", "known_error": "In our tests of HSE06 on 19 crystals without moments, the electronic permittivity was typically 2% from the measured one, and at worst 35% too low."}, "notes": ["The indices and the reflectance, at normal incidence, hold well below the gap and above the vibrations, and the polarisability is by Clausius and Mossotti's relation. A single permittivity is a mean over directions, and the single index and the reflectance follow from the mean electronic permittivity. The principal indices are listed lowest first, and the birefringence is their spread.", "Tensors have x along a and y in the plane of a and b, and a Born tensor is that of the atom at its site's listed position, with a row for each direction of the field. An element's sites are numbered in the structure's order.", "The structure's stability wasn't tested in HSE06.", "The remaining notes are on the crystal's structure and ground state.", "The gap in r²SCAN+rVV10 is typically 20 to 30% too narrow, by our tests."], "caution": "Some of these results are doubtful; see the notes after them.", "values": {"electronic_permittivity": 4.59, "refractive_index": 2.14, "principal_refractive_indices": [2.142, 2.142, 2.143], "birefringence": 0.001, "reflectance_below_the_gap": 0.132, "electronic_polarisability_Å3_per_formula_unit": 36.6, "electronic_permittivity_tensor": [[4.59, 0, 0], [0, 4.59, 0], [0, 0, 4.59]], "born_charges_e": [{"site": "Ba1", "mean": 2.52, "tensor": [[2.51, 0, 0], [0, 2.56, 0], [0, 0, 2.5]]}, {"site": "Ba2", "mean": 2.55, "tensor": [[2.58, 0, 0], [0, 2.46, 0], [0, 0, 2.6]]}, {"site": "Ba3", "mean": 2.54, "tensor": [[2.53, 0, 0], [0, 2.56, 0], [0, 0, 2.53]]}, {"site": "Se1", "mean": -2.5, "tensor": [[-2.48, 0, 0], [0, -2.57, 0], [0, 0, -2.47]]}, {"site": "Se2", "mean": -2.51, "tensor": [[-2.52, 0, 0], [0, -2.49, 0], [0, 0, -2.52]]}, {"site": "S", "mean": -2.62, "tensor": [[-2.64, 0, 0], [0, -2.58, 0], [0, 0, -2.65]]}]}, "structure": {"cell": {"a": 4.632, "b": 6.559, "c": 9.273}, "sites": [["Ba", "1a", 0, 0, 0], ["Ba", "1c", 0, 0, 0.5], ["Ba", "2t", 0.5, 0.5, 0.2571], ["Se", "1e", 0, 0.5, 0], ["Se", "2s", 0.5, 0, 0.2514], ["S", "1g", 0, 0.5, 0.5]], "relaxed_in": "r²SCAN+rVV10", "starting_structure": "a calculated one from the Open Quantum Materials Database"}, "ground_state": {"method": "r²SCAN+rVV10", "program": "dft", "energy_above_hull_meV_per_atom": 6, "magnetic_order": "none"}, "notes_on_the_results": {"notes": ["Those differ slightly, which adds to the error of any difference between the runs, and can by itself fail a check.", "The field's k-mesh was a little too coarse. So HSE06's response is corrected by two thirds of the change that r²SCAN shows from that mesh to a converged one, since HSE06's electronic permittivity changed by about that share in our tests. Uncorrected, the mean electronic permittivity is 4.53."]}, "run_times": {"this_property": ["HSE06 single point (8 atoms, 16 k-points): 11 s on 16 vCPUs (Intel Xeon).", "HSE06 DFPT permittivity and Born charges with their ground state (8 atoms, 16 k-points): 5.0 min on 16 vCPUs (AMD EPYC).", "r²SCAN DFPT permittivity and Born charges with their ground state (8 atoms, 16 k-points): 72 s on 4 vCPUs (Intel Xeon).", "r²SCAN DFPT permittivity and Born charges with their ground state (8 atoms, 48 k-points, further k-points of its own for the field's response): 44 s on 16 vCPUs (Intel Xeon).", "Together these used 99 vCPU-minutes."]}}